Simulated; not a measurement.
{"formula": "Ba6Sr8Ni", "space_group": "R-3", "property": "relaxed structure and formation energy", "method": {"name": "r²SCAN", "program": "dft", "known_error": "On magnetic metals in our tests, it missed measured formation enthalpies by 0.08 eV per atom and volumes by 2% on average. Its competing phases and elements may have used any of our builds. Put on one zero, their energies agreed within 0.13 meV per atom in nine of ten, but about one magnetic run in fifty ended in another state."}, "notes": ["A learned potential took the relaxation's first steps, and DFT finished it. No distortion of lower symmetry was looked for, except any that an order of spins or orbitals brings, so the crystal may be unstable against one.", "The hull is built from a list of measured and predicted phases of these elements, in the same method. Most of those were relaxed by a learned potential and then loosely by DFT, which in a few left the potential's cell as it was.", "In our tests the cohesive energies of 22 transition metals missed by 0.4 eV per atom on average, and a compound carries its elements' errors in proportion.", "The states at the Fermi level are averaged over about 0.1 eV.", "A label such as Sr1 counts that element's sites, in the structure's order.", "Our list of phases has no other structure of this formula, so none was compared.", "r²SCAN can give a metal moments that are too large, or that the real one lacks, and can choose the wrong order."], "structure": {"cell": {"a": 11.739, "c": 21.554}, "sites": [["Ba", "18f", 0.048, 0.2404, 0.416], ["Sr", "6c", 0, 0, 0.247], ["Sr", "18f", 0.0508, 0.2285, 0.9198], ["Ni", "3a", 0, 0, 0]], "relaxed_in": "r²SCAN", "before_relaxation": {"source": "a guess, made by putting other elements into another crystal's structure, and relaxing or resizing it with learned potentials", "space_group": "R-3", "cell": {"a": 11.561, "c": 21.383}, "sites": [["Ba", "18f", 0.0473, 0.2401, 0.4164], ["Sr", "6c", 0, 0, 0.2452], ["Sr", "18f", 0.0498, 0.2311, 0.9198], ["Ni", "3a", 0, 0, 0]]}}, "values": {"formation_energy_eV_per_atom": 0.0, "energy_above_hull_meV_per_atom": 17, "cohesive_energy_eV_per_atom": 2.08, "band_gap_eV": 0.0, "states_at_fermi_level_per_eV_per_atom": 0.94, "unenhanced_sommerfeld_coefficient_mJ_per_K2_per_mol_of_atoms": 2.21, "density_g_per_cm3": 3.07, "volume_Å3_per_atom": 57.17, "magnetic_order": "antiferromagnetic", "kind_of_order_is_decided_in_this_method": true, "net_moment_μB_per_formula_unit": 0.0, "dimensions_of_bonding": 3, "is_polar": false, "nearest_neighbours_Å": {"Sr–Ni": 2.99, "Sr–Sr": 4.23, "Ba–Sr": 4.36}, "neighbours": {"Ba": "7 Sr at 4.36 to 4.57 Å and 5 Ba (1 at 4.37, 2 at 4.45 and 2 at 4.48 Å) [cuboctahedron]", "Sr1": "6 Sr (3 at 4.35 and 3 at 4.52 Å) and 6 Ba (3 at 4.42 and 3 at 4.47 Å) [cuboctahedron]", "Sr2": "1 Ni at 2.99 Å, 7 Sr at 4.23 to 4.55 Å and 5 Ba at 4.36 to 4.57 Å", "Ni": "6 Sr at 2.99 Å [octahedron]"}, "lowest_mixture_of_other_formulas": [{"formula": "BaSr17", "space_group": "C2/m", "share_of_atoms": 0.457, "formation_energy_eV_per_atom": -0.006, "structure_is_by_analogy": true}, {"formula": "Ba13Sr2", "space_group": "P-1", "share_of_atoms": 0.432, "formation_energy_eV_per_atom": -0.022, "structure_is_from": "Alexandria"}, {"formula": "Sr2Ni3", "space_group": "P-3m1", "share_of_atoms": 0.111, "formation_energy_eV_per_atom": -0.048, "structure_is_from": "OQMD"}], "energy_above_that_mixture_meV_per_atom": 17}, "notes_on_the_results": {"notes": ["The formation energy is relative to bcc Ba, fcc Sr (ferromagnetic in r²SCAN, unlike the real metal; the moments lower that metal by about 8 meV per Sr atom) and ferromagnetic fcc Ni.", "The relaxed crystal is itself among the listed phases, one built by analogy with a form of Ba₆Sr₈Rh."]}, "run_times": {"relaxation_and_ground_state": ["The learned potential PET-OMat, first guess at the structure, which DFT may not use (15 atoms): 8 s on 4 vCPUs (Intel Xeon).", "r²SCAN single point (15 atoms, 3×3×3 k-mesh, spin-polarised): 4.7 min on 4 vCPUs (AMD EPYC).", "r²SCAN single point, 4 runs (light settings): from 9 s (15 atoms, 4×4×4 k-mesh) to 4.8 min (30 atoms, 32 k-points, spin-polarised) on 16 vCPUs (AMD EPYC), summing to 6.7 min.", "r²SCAN relaxation, 4 runs (spin-polarised): from 1.8 min (30 atoms, 25 k-points, 4 steps) to 3.2 min (30 atoms, 81 k-points, 2 steps) on 16 vCPUs (AMD EPYC), summing to 9.9 min.", "r²SCAN single point (30 atoms, 32 k-points, spin-polarised, light settings): 6.6 min on 16 vCPUs (AMD EPYC).", "r²SCAN single point with band energies (30 atoms, 81 k-points, bands at 50 k-points, spin-polarised): 5.8 min on 16 vCPUs (AMD EPYC).", "Together these used 8.0 vCPU-hours."]}}